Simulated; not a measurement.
{"formula": "Sr4RuO6", "space_group": "R-3c", "property": "relaxed structure and formation energy", "method": {"name": "r²SCAN", "program": "dft", "known_error": "On oxides and halides in our tests, it missed measured formation enthalpies by 0.07 eV per atom and volumes by 1% on average. Its competing phases and elements may have used one too. Put on one zero, their energies agreed within 0.13 meV per atom in nine of ten, but about one magnetic run in fifty ended in another state."}, "notes": ["A learned potential took the relaxation's first steps, and DFT finished it. No distortion of lower symmetry was looked for, except any that an order of spins or orbitals brings, so the crystal may be unstable against one.", "The hull is built from a list of measured and predicted phases of these elements, in the same method. Most of those were relaxed by a learned potential and then loosely by DFT, which in a few left the potential's cell as it was.", "In our tests the cohesive energies of 22 transition metals missed by 0.4 eV per atom on average, and a compound carries its elements' errors in proportion.", "A label such as Sr1 counts that element's sites, in the structure's order.", "The formation energy is relative to fcc Sr (ferromagnetic in r²SCAN, unlike the real metal; the moments lower that metal by about 8 meV per Sr atom), hcp Ru and O₂ molecules.", "Our list of phases has no other structure of this formula, so none was compared.", "The calculation leaves out spin–orbit coupling, which is strong on Ru, and can change or remove the moments, and with them the order and any gap.", "r²SCAN can choose the wrong magnetic order, or give one to a crystal that really has none."], "caution": "Some of these results are doubtful; see the notes after them.", "structure": {"cell": {"a": 9.791, "c": 11.758}, "sites": [["Sr", "6a", 0, 0, 0.25], ["Sr", "18e", 0.3639, 0, 0.25], ["Ru", "6b", 0, 0, 0], ["O", "36f", 0.0275, 0.1842, 0.4018]], "relaxed_in": "r²SCAN", "before_relaxation": {"source": "a calculated one from the Alexandria database", "space_group": "R-3c", "cell": {"a": 9.868, "c": 11.904}, "sites": [["Sr", "6a", 0, 0, 0.25], ["Sr", "18e", 0.3647, 0, 0.25], ["Ru", "6b", 0, 0, 0], ["O", "36f", 0.0272, 0.1843, 0.4009]]}}, "values": {"formation_energy_eV_per_atom": -2.584, "energy_above_hull_meV_per_atom": 0, "cohesive_energy_eV_per_atom": 5.36, "band_gap_eV": 0.53, "gap_is_direct": true, "least_direct_gap_eV": 0.53, "density_g_per_cm3": 5.59, "volume_Å3_per_atom": 14.79, "magnetic_order": "antiferromagnetic", "kind_of_order_is_decided_in_this_method": true, "net_moment_μB_per_formula_unit": 0.0, "dimensions_of_bonding": 3, "is_polar": false, "nearest_neighbours_Å": {"Ru–O": 2.04, "Sr–O": 2.45}, "neighbours": {"Sr1": "6 O at 2.45 Å [distorted SrO₆ trigonal prism]", "Sr2": "8 O at 2.58 to 2.81 Å", "Ru": "6 O at 2.04 Å [RuO₆ octahedron]", "O": "1 Ru at 2.04 Å and 5 Sr at 2.45 to 2.81 Å"}, "shortest_distances_of_other_pairs_Å": {"Sr–Ru": 2.94, "Sr–Sr": 3.56}, "lowest_mixture_of_other_formulas": [{"formula": "Sr2RuO4", "space_group": "Cmce", "share_of_atoms": 0.636, "formation_energy_eV_per_atom": -2.356, "structure_is_by_analogy": true}, {"formula": "SrO", "space_group": "Fm-3m", "share_of_atoms": 0.364, "formation_energy_eV_per_atom": -2.976, "structure_is_from": "the Materials Project"}], "energy_above_that_mixture_meV_per_atom": -2}, "notes_on_the_results": {"notes": ["Through its 6 O, Sr1 shares faces with 2 Ru, edges with 9 Sr, and corners with 6 Sr (Sr–O–Sr 170°). Through its 8 O, Sr2 shares faces with 4 Sr and 2 Ru, edges with 7 Sr, and corners with 6 Sr and 2 Ru. Through its 6 O, Ru shares faces with 8 Sr, and corners with 6 Sr.", "The relaxed crystal is itself among the listed phases, one from Alexandria.", "The band gap is direct, at Γ.", "Without a U, the gap in r²SCAN of a compound with moments on an open d shell can be several times too narrow."]}, "run_times": {"relaxation_and_ground_state": ["The learned potential PET-MAD, first guess at the structure, which DFT may not use (22 atoms): 14 s on 4 vCPUs (Intel Xeon).", "r²SCAN single point, 4 runs (22 atoms): from 8 s (54 k-points, light settings) to 15 s (32 k-points, spin-polarised) on 4 vCPUs (AMD EPYC), summing to 47 s.", "r²SCAN single point, 8 runs (spin-polarised): from 9 s (22 atoms, 54 k-points, light settings) to 41 s (44 atoms, 64 k-points, light settings) on 16 vCPUs (AMD EPYC), summing to 2.2 min.", "r²SCAN relaxation (22 atoms, 128 k-points, spin-polarised, 5 steps): 17 s on 16 vCPUs (AMD EPYC).", "r²SCAN single point with band energies, 2 runs (22 atoms, 128 k-points, spin-polarised): 13 s (bands at 3 k-points) and 25 s (bands at 100 k-points) on 16 vCPUs (AMD EPYC).", "Together these used 53 vCPU-minutes."]}}